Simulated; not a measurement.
{"material": "amorphous Y₀.₇Ga₀.₃O₁.₅ on Ge", "family": "amorphous insulators on silicon, germanium and other cubic channels", "design": {"channel": "Ge", "host": "Y", "guest": "Ga", "share": 0.3, "nitrogen": 0}, "what": "one periodic stack of amorphous Y₀.₇Ga₀.₃O₁.₅ and Ge(001), with two interfaces", "formula": "Ga15Y35Ge88O91", "method": "A stack is periodic, with two abrupt interfaces on Ge(001), and has no native oxide, interlayer, hydrogen or fixed charge. The insulator has just enough extra anions to take the electrons of the faces' cut bonds. The insulator was melted and quenched between the faces by the learned potential PET-MAD, with every mass set to 25 u, under restraints that keep the channel whole, its back bonds free of anions, the anions apart and the film unpolarised. Then r²SCAN relaxed it for up to about eight steps at one k-point, with the channel's inner planes held, and lined up the two sides by the potentials at their atoms. The insulator's edges are medians over 6 cells of the glass alone, which PET-MAD quenched and r²SCAN relaxed. They are from PBE0 with 1/ε∞ of exact exchange, in one snapshot of PET-MAD's zero-point and 300 K vibrations. The channel's edges are HSE06's at r²SCAN's lattice, with the valence edge raised as spin–orbit coupling raises r²SCAN's. The code is our DFT code, but for the channel's lattice and spin–orbit shift and the glass's ε∞, which are VASP's.", "check_against_measurements": {"summary": "This method failed its check, against internal photoemission from one group on 12 channels and photoemission from seven groups on silicon. Between channels, a change in the insulator's conduction edge over the channel's valence edge was 0.68 eV off (root mean square), where 0.5 was allowed and predicting no change gives 0.70. A change of insulator was 0.69 eV off for electrons, against 0.64, and 0.87 for holes, against 0.92. Without silica, both were about twice as far off as predicting no change. Against internal photoemission, the conduction edges of insulators other than silica lay 0.5 eV too low on silicon, on average, and 0.5 eV too high on germanium. Barriers for holes were 0.7 eV too high on average, and Al₂O₃'s and HfO₂'s on silicon 0.9 to 2.3 eV too high. Nine of the alloy channels weren't compared, SiGe among them. The channel's gap, which the barrier for electrons subtracts, is unchecked, as are the density, the permittivity and the bonds.", "properties": {}}, "caveats": ["The potential feels no long-range field, and it sets where the ions near the interface end up, and so the interface's dipole. Melting eight pairs again in r²SCAN moved their mean barriers by up to 0.7 eV, and the standard errors leave that out.", "A stack has a gap if r²SCAN gives it over 0.3 eV at its one k-point. The others are averaged in, and the mean is unsound if they are the majority.", "By our own rule, a cell is partly crystallised if its cations' strongest Bragg peak is over half a perfect crystal's. Glassy ones have 0.15 to 0.4 of it, and some lie between.", "The hybrid's gaps of these glasses can miss those of real films by about 2 eV either way. Silica's is 9.9 eV against a measured 8.9 (Afanas'ev and Stesmans, 2000)."], "this_stack": {"electron_barrier_ev": 1.994, "hole_barrier_ev": 2.918, "r2scan_gap_at_one_k_point_ev": 0.684}, "mean_of_all_stacks": {"electron_barrier_ev": 1.991, "hole_barrier_ev": 2.923, "percent_with_a_gap": 100.0}, "partly_crystallised": false, "strongest_bragg_peak_of_the_cations": 0.219, "mean_atom_of_the_channel_faces": {"bonds_to_insulator_anions": 2.125, "bonds_to_insulator_cations": 0.0, "bonds_along_the_face": 0.0, "share_with_under_four_bonds": 0.062}, "largest_force_left_ev_angstrom": 0.091, "quench_ps": 13.8, "structure_from_learned_potential": {"lattice_angstrom": [[11.361, 0.0, 0.0], [0.0, 11.361, 0.0], [0.0, 0.0, 32.219]], "sites_fractional": [["Ge", 0.0085, 0.0361, 0.4368], ["Ge", 0.24, 0.2322, 0.4443], ["Ge", 0.9942, 0.5504, 0.4641], ["Ge", 0.2363, 0.7246, 0.4461], ["Ge", 0.494, 0.0009, 0.4463], ["Ge", 0.7238, 0.2259, 0.434], ["Ge", 0.5182, 0.5229, 0.4407], ["Ge", 0.7179, 0.7432, 0.4378], ["Ge", 0.1202, 0.3898, 0.4045], ["Ge", 0.372, 0.1172, 0.3972], ["Ge", 0.1236, 0.8734, 0.4027], ["Ge", 0.3721, 0.6261, 0.3966], ["Ge", 0.6194, 0.378, 0.3954], ["Ge", 0.8734, 0.1315, 0.3885], ["Ge", 0.6107, 0.8847, 0.3946], ["Ge", 0.8707, 0.6203, 0.4026], ["Ge", 0.0096, 0.2622, 0.3527], ["Ge", 0.2457, 0.9946, 0.354], ["Ge", 0.9972, 0.7482, 0.3568], ["Ge", 0.2478, 0.4953, 0.3543], ["Ge", 0.4935, 0.2485, 0.3531], ["Ge", 0.7475, 0.9966, 0.351], ["Ge", 0.4968, 0.75, 0.3524], ["Ge", 0.753, 0.4989, 0.3539], ["Ge", 0.125, 0.125, 0.3085], ["Ge", 0.375, 0.375, 0.3085], ["Ge", 0.125, 0.625, 0.3085], ["Ge", 0.375, 0.875, 0.3085], ["Ge", 0.625, 0.125, 0.3085], ["Ge", 0.875, 0.375, 0.3085], ["Ge", 0.625, 0.625, 0.3085], ["Ge", 0.875, 0.875, 0.3085], ["Ge", 0.0, 0.0, 0.2645], ["Ge", 0.25, 0.25, 0.2645], ["Ge", 0.0, 0.5, 0.2645], ["Ge", 0.25, 0.75, 0.2645], ["Ge", 0.5, 0.0, 0.2645], ["Ge", 0.75, 0.25, 0.2645], ["Ge", 0.5, 0.5, 0.2645], ["Ge", 0.75, 0.75, 0.2645], ["Ge", 0.125, 0.375, 0.2204], ["Ge", 0.375, 0.125, 0.2204], ["Ge", 0.125, 0.875, 0.2204], ["Ge", 0.375, 0.625, 0.2204], ["Ge", 0.625, 0.375, 0.2204], ["Ge", 0.875, 0.125, 0.2204], ["Ge", 0.625, 0.875, 0.2204], ["Ge", 0.875, 0.625, 0.2204], ["Ge", 0.0, 0.25, 0.1763], ["Ge", 0.25, 0.0, 0.1763], ["Ge", 0.0, 0.75, 0.1763], ["Ge", 0.25, 0.5, 0.1763], ["Ge", 0.5, 0.25, 0.1763], ["Ge", 0.75, 0.0, 0.1763], ["Ge", 0.5, 0.75, 0.1763], ["Ge", 0.75, 0.5, 0.1763], ["Ge", 0.125, 0.125, 0.1322], ["Ge", 0.375, 0.375, 0.1322], ["Ge", 0.125, 0.625, 0.1322], ["Ge", 0.375, 0.875, 0.1322], ["Ge", 0.625, 0.125, 0.1322], ["Ge", 0.875, 0.375, 0.1322], ["Ge", 0.625, 0.625, 0.1322], ["Ge", 0.875, 0.875, 0.1322], ["Ge", 0.0048, 0.9968, 0.0866], ["Ge", 0.2449, 0.2552, 0.0902], ["Ge", 0.9997, 0.5, 0.0883], ["Ge", 0.2476, 0.7552, 0.0853], ["Ge", 0.5097, 0.9919, 0.0878], ["Ge", 0.7506, 0.2479, 0.086], ["Ge", 0.4995, 0.5012, 0.0884], ["Ge", 0.7487, 0.7508, 0.0884], ["Ge", 0.1369, 0.3928, 0.0449], ["Ge", 0.3703, 0.1211, 0.0516], ["Ge", 0.1265, 0.8754, 0.0365], ["Ge", 0.3706, 0.6219, 0.044], ["Ge", 0.6245, 0.3802, 0.0433], ["Ge", 0.8799, 0.1205, 0.043], ["Ge", 0.6198, 0.8522, 0.0402], ["Ge", 0.8752, 0.6264, 0.0452], ["Ge", 0.0167, 0.2535, 0.0064], ["Ge", 0.2356, 0.038, 0.9985], ["Ge", 0.9861, 0.7484, 0.9951], ["Ge", 0.2815, 0.4878, 0.9886], ["Ge", 0.4726, 0.2642, 0.0085], ["Ge", 0.7831, 0.9627, 0.0019], ["Ge", 0.4886, 0.6777, 0.9838], ["Ge", 0.7378, 0.5205, 0.9995], ["O", 0.5761, 0.6436, 0.8882], ["Ga", 0.8787, 0.5898, 0.6518], ["O", 0.4514, 0.5081, 0.7314], ["Y", 0.9915, 0.0411, 0.5932], ["O", 0.753, 0.2071, 0.6993], ["O", 0.0217, 0.4163, 0.492], ["Ga", 0.7822, 0.36, 0.6821], ["Y", 0.7411, 0.2106, 0.5901], ["O", 0.8806, 0.5855, 0.5951], ["O", 0.4301, 0.2737, 0.7704], ["O", 0.9308, 0.4393, 0.6772], ["O", 0.225, 0.1932, 0.8171], ["O", 0.621, 0.3654, 0.5645], ["O", 0.1567, 0.6556, 0.584], ["O", 0.1065, 0.9963, 0.7954], ["O", 0.3484, 0.3405, 0.9856], ["Y", 0.9463, 0.2321, 0.5091], ["O", 0.0538, 0.7923, 0.8434], ["Ga", 0.0956, 0.739, 0.6974], ["Y", 0.9947, 0.4986, 0.9141], ["O", 0.4082, 0.8902, 0.7358], ["Ga", 0.1497, 0.1312, 0.7676], ["Y", 0.5186, 0.2676, 0.5126], ["O", 0.9146, 0.04, 0.4793], ["Y", 0.5391, 0.2103, 0.8974], ["O", 0.6363, 0.6222, 0.9736], ["O", 0.3187, 0.2329, 0.4916], ["O", 0.4828, 0.1485, 0.8349], ["O", 0.192, 0.3871, 0.6819], ["O", 0.34, 0.0068, 0.5578], ["O", 0.9423, 0.8485, 0.5769], ["O", 0.7601, 0.6339, 0.6848], ["O", 0.2815, 0.8927, 0.8603], ["O", 0.8767, 0.9894, 0.7491], ["O", 0.9955, 0.0006, 0.8992], ["Ga", 0.2113, 0.7542, 0.8427], ["O", 0.9426, 0.4525, 0.7734], ["Ga", 0.4998, 0.8717, 0.6876], ["Y", 0.2623, 0.5257, 0.6291], ["Y", 0.2199, 0.265, 0.9311], ["O", 0.5316, 0.1934, 0.9648], ["Y", 0.0461, 0.3469, 0.8195], ["O", 0.6078, 0.6443, 0.4618], ["Y", 0.5243, 0.9706, 0.583], ["O", 0.2954, 0.758, 0.4943], ["Y", 0.3599, 0.3125, 0.7083], ["O", 0.6808, 0.8843, 0.5543], ["O", 0.4422, 0.4081, 0.6526], ["Y", 0.2439, 0.9952, 0.6697], ["Y", 0.653, 0.0064, 0.846], ["O", 0.9765, 0.3061, 0.9565], ["O", 0.0042, 0.6724, 0.7395], ["O", 0.0941, 0.213, 0.8849], ["O", 0.4058, 0.5585, 0.9567], ["O", 0.7185, 0.0277, 0.9588], ["Y", 0.0633, 0.2903, 0.64], ["O", 0.6297, 0.4074, 0.8861], ["O", 0.7851, 0.7776, 0.7724], ["Ga", 0.703, 0.5537, 0.9093], ["Ga", 0.054, 0.7679, 0.6051], ["O", 0.8458, 0.1014, 0.5517], ["Ga", 0.6297, 0.1056, 0.6806], ["O", 0.3196, 0.6558, 0.8712], ["O", 0.2469, 0.6713, 0.7932], ["O", 0.874, 0.3666, 0.5627], ["Ga", 0.7325, 0.9154, 0.7479], ["O", 0.1813, 0.4571, 0.9472], ["O", 0.0731, 0.1666, 0.5523], ["Y", 0.8083, 0.743, 0.5445], ["Y", 0.8142, 0.5836, 0.7507], ["O", 0.8309, 0.6288, 0.8844], ["Y", 0.3655, 0.6865, 0.7365], ["Ga", 0.2454, 0.5224, 0.8195], ["Y", 0.9159, 0.1711, 0.91], ["O", 0.4151, 0.5357, 0.5851], ["O", 0.4951, 0.1574, 0.7045], ["O", 0.6303, 0.0939, 0.6257], ["Ga", 0.7517, 0.4706, 0.5779], ["O", 0.6468, 0.9431, 0.6992], ["O", 0.6764, 0.6027, 0.5576], ["Y", 0.0843, 0.4879, 0.7291], ["O", 0.1044, 0.1515, 0.4576], ["Ga", 0.7493, 0.3281, 0.8549], ["Y", 0.4444, 0.8167, 0.8837], ["Y", 0.5687, 0.4185, 0.778], ["Y", 0.1497, 0.0322, 0.8587], ["Y", 0.4571, 0.074, 0.764], ["O", 0.7998, 0.482, 0.9507], ["O", 0.6568, 0.0397, 0.7774], ["O", 0.1287, 0.1518, 0.9846], ["O", 0.7739, 0.82, 0.4802], ["Y", 0.7312, 0.0111, 0.5076], ["O", 0.1918, 0.4221, 0.7778], ["O", 0.4469, 0.7861, 0.5678], ["O", 0.3157, 0.0544, 0.952], ["O", 0.1406, 0.6015, 0.4537], ["O", 0.4657, 0.8053, 0.9543], ["O", 0.9455, 0.6313, 0.5084], ["Y", 0.9967, 0.8547, 0.7731], ["O", 0.4104, 0.2759, 0.5699], ["O", 0.6758, 0.5639, 0.7977], ["Ga", 0.4851, 0.3917, 0.5971], ["O", 0.01, 0.2137, 0.7682], ["O", 0.1764, 0.1382, 0.6303], ["Y", 0.5812, 0.5422, 0.6777], ["O", 0.0019, 0.6988, 0.6537], ["O", 0.7329, 0.1751, 0.8791], ["O", 0.4968, 0.7111, 0.6857], ["O", 0.7618, 0.2686, 0.4843], ["O", 0.1238, 0.8865, 0.7134], ["O", 0.9092, 0.1791, 0.6302], ["O", 0.4806, 0.4641, 0.4892], ["O", 0.7096, 0.4183, 0.6348], ["O", 0.5997, 0.1174, 0.5418], ["Y", 0.9299, 0.8202, 0.8969], ["O", 0.1234, 0.491, 0.8586], ["Y", 0.8225, 0.1724, 0.7606], ["Y", 0.4325, 0.5089, 0.8891], ["O", 0.1525, 0.8949, 0.6155], ["O", 0.9011, 0.3555, 0.8717], ["Y", 0.699, 0.7191, 0.8351], ["O", 0.2579, 0.1307, 0.7259], ["O", 0.015, 0.6813, 0.9466], ["O", 0.7182, 0.2958, 0.8011], ["O", 0.3945, 0.4457, 0.8254], ["O", 0.6911, 0.4354, 0.7227], ["O", 0.5551, 0.8447, 0.8312], ["Y", 0.0247, 0.5038, 0.5559], ["Ga", 0.3671, 0.2711, 0.8253], ["O", 0.1471, 0.4063, 0.5957], ["O", 0.7896, 0.8801, 0.8587], ["O", 0.3705, 0.3058, 0.8901], ["Y", 0.5025, 0.6318, 0.5352], ["O", 0.42, 0.9446, 0.6462], ["O", 0.611, 0.1211, 0.4539], ["Y", 0.2583, 0.1729, 0.561], ["Y", 0.2741, 0.8309, 0.5577], ["Y", 0.5232, 0.9939, 0.965], ["O", 0.5295, 0.0027, 0.9009], ["O", 0.2222, 0.6354, 0.6927], ["O", 0.8846, 0.8597, 0.9753]]}, "structure_after_r2scan": {"lattice_angstrom": [[11.361, 0.0, 0.0], [0.0, 11.361, 0.0], [0.0, 0.0, 32.219]], "sites_fractional": [["Ge", 0.0075, 0.0333, 0.4367], ["Ge", 0.2435, 0.2207, 0.4446], ["Ge", 0.9909, 0.553, 0.4639], ["Ge", 0.2372, 0.7189, 0.446], ["Ge", 0.4933, 0.9992, 0.4474], ["Ge", 0.7225, 0.2229, 0.4344], ["Ge", 0.5207, 0.5196, 0.4401], ["Ge", 0.7162, 0.7444, 0.4381], ["Ge", 0.1382, 0.3746, 0.4005], ["Ge", 0.3766, 0.1126, 0.3947], ["Ge", 0.1253, 0.8715, 0.4043], ["Ge", 0.3757, 0.6252, 0.3972], ["Ge", 0.6216, 0.3754, 0.3956], ["Ge", 0.8732, 0.1286, 0.3897], ["Ge", 0.6089, 0.8858, 0.3939], ["Ge", 0.8698, 0.621, 0.4016], ["Ge", 0.0057, 0.2602, 0.3528], ["Ge", 0.2434, 0.9935, 0.3537], ["Ge", 0.9985, 0.7491, 0.3567], ["Ge", 0.2513, 0.4996, 0.3534], ["Ge", 0.4946, 0.2492, 0.3526], ["Ge", 0.7471, 0.9963, 0.3508], ["Ge", 0.4975, 0.7494, 0.3519], ["Ge", 0.7516, 0.4982, 0.3534], ["Ge", 0.125, 0.125, 0.3085], ["Ge", 0.375, 0.375, 0.3085], ["Ge", 0.125, 0.625, 0.3085], ["Ge", 0.375, 0.875, 0.3085], ["Ge", 0.625, 0.125, 0.3085], ["Ge", 0.875, 0.375, 0.3085], ["Ge", 0.625, 0.625, 0.3085], ["Ge", 0.875, 0.875, 0.3085], ["Ge", 0.0, 0.0, 0.2645], ["Ge", 0.25, 0.25, 0.2645], ["Ge", 0.0, 0.5, 0.2645], ["Ge", 0.25, 0.75, 0.2645], ["Ge", 0.5, 0.0, 0.2645], ["Ge", 0.75, 0.25, 0.2645], ["Ge", 0.5, 0.5, 0.2645], ["Ge", 0.75, 0.75, 0.2645], ["Ge", 0.125, 0.375, 0.2204], ["Ge", 0.375, 0.125, 0.2204], ["Ge", 0.125, 0.875, 0.2204], ["Ge", 0.375, 0.625, 0.2204], ["Ge", 0.625, 0.375, 0.2204], ["Ge", 0.875, 0.125, 0.2204], ["Ge", 0.625, 0.875, 0.2204], ["Ge", 0.875, 0.625, 0.2204], ["Ge", 0.0, 0.25, 0.1763], ["Ge", 0.25, 0.0, 0.1763], ["Ge", 0.0, 0.75, 0.1763], ["Ge", 0.25, 0.5, 0.1763], ["Ge", 0.5, 0.25, 0.1763], ["Ge", 0.75, 0.0, 0.1763], ["Ge", 0.5, 0.75, 0.1763], ["Ge", 0.75, 0.5, 0.1763], ["Ge", 0.125, 0.125, 0.1322], ["Ge", 0.375, 0.375, 0.1322], ["Ge", 0.125, 0.625, 0.1322], ["Ge", 0.375, 0.875, 0.1322], ["Ge", 0.625, 0.125, 0.1322], ["Ge", 0.875, 0.375, 0.1322], ["Ge", 0.625, 0.625, 0.1322], ["Ge", 0.875, 0.875, 0.1322], ["Ge", 0.0039, 0.9976, 0.0869], ["Ge", 0.2444, 0.2555, 0.0905], ["Ge", 0.0016, 0.4983, 0.0882], ["Ge", 0.2487, 0.7542, 0.0861], ["Ge", 0.5097, 0.9912, 0.088], ["Ge", 0.7521, 0.2466, 0.086], ["Ge", 0.5012, 0.4999, 0.0885], ["Ge", 0.7498, 0.7504, 0.0886], ["Ge", 0.138, 0.3908, 0.0436], ["Ge", 0.3707, 0.1218, 0.0523], ["Ge", 0.1264, 0.8757, 0.0376], ["Ge", 0.3728, 0.6213, 0.0444], ["Ge", 0.6239, 0.3768, 0.0427], ["Ge", 0.8804, 0.1195, 0.0415], ["Ge", 0.621, 0.8522, 0.0404], ["Ge", 0.8768, 0.6262, 0.0452], ["Ge", 0.0253, 0.2464, 0.0054], ["Ge", 0.2406, 0.0335, 0.9999], ["Ge", 0.9841, 0.7526, 0.9957], ["Ge", 0.2845, 0.4885, 0.989], ["Ge", 0.4691, 0.2625, 0.0082], ["Ge", 0.7803, 0.9636, 0.0012], ["Ge", 0.492, 0.6754, 0.9841], ["Ge", 0.7415, 0.5167, 0.0002], ["O", 0.5754, 0.644, 0.8873], ["Ga", 0.8808, 0.5885, 0.6513], ["O", 0.4525, 0.5113, 0.7313], ["Y", 0.9929, 0.0431, 0.5934], ["O", 0.7528, 0.2095, 0.6997], ["O", 0.0193, 0.4164, 0.4896], ["Ga", 0.783, 0.3622, 0.6822], ["Y", 0.7414, 0.2126, 0.5912], ["O", 0.8791, 0.5854, 0.5944], ["O", 0.4325, 0.2775, 0.7696], ["O", 0.9322, 0.4407, 0.6781], ["O", 0.2521, 0.1667, 0.8144], ["O", 0.6189, 0.365, 0.5649], ["O", 0.1555, 0.6549, 0.5831], ["O", 0.1015, 0.9985, 0.7949], ["O", 0.3497, 0.3404, 0.9832], ["Y", 0.9441, 0.2321, 0.5094], ["O", 0.051, 0.7921, 0.8427], ["Ga", 0.0965, 0.7426, 0.6967], ["Y", 0.9925, 0.5065, 0.9152], ["O", 0.4066, 0.8937, 0.7358], ["Ga", 0.1508, 0.1337, 0.7681], ["Y", 0.5204, 0.2663, 0.5128], ["O", 0.9138, 0.0398, 0.4793], ["Y", 0.5394, 0.211, 0.8988], ["O", 0.6377, 0.6124, 0.9716], ["O", 0.3217, 0.2269, 0.4911], ["O", 0.4971, 0.1585, 0.8349], ["O", 0.1943, 0.3938, 0.683], ["O", 0.3412, 0.0052, 0.5576], ["O", 0.9435, 0.85, 0.5765], ["O", 0.7602, 0.6348, 0.6831], ["O", 0.2811, 0.8881, 0.8577], ["O", 0.8755, 0.9942, 0.7489], ["O", 0.9985, 0.0029, 0.8988], ["Ga", 0.2078, 0.7517, 0.8407], ["O", 0.9424, 0.462, 0.7729], ["Ga", 0.4996, 0.8748, 0.6881], ["Y", 0.2593, 0.5282, 0.6291], ["Y", 0.209, 0.2791, 0.9291], ["O", 0.5271, 0.1866, 0.9655], ["Y", 0.033, 0.3577, 0.82], ["O", 0.6076, 0.6432, 0.4605], ["Y", 0.5247, 0.9704, 0.5838], ["O", 0.2969, 0.7416, 0.4952], ["Y", 0.3615, 0.3137, 0.7081], ["O", 0.682, 0.8851, 0.5558], ["O", 0.4427, 0.4102, 0.652], ["Y", 0.2435, 0.9965, 0.6701], ["Y", 0.6518, 0.0084, 0.8461], ["O", 0.993, 0.302, 0.9545], ["O", 0.0036, 0.6777, 0.7385], ["O", 0.0942, 0.2158, 0.8799], ["O", 0.4065, 0.5592, 0.9564], ["O", 0.7165, 0.0252, 0.9573], ["Y", 0.065, 0.2925, 0.6432], ["O", 0.6282, 0.4088, 0.8882], ["O", 0.7855, 0.7817, 0.7721], ["Ga", 0.7014, 0.5584, 0.9123], ["Ga", 0.0542, 0.7681, 0.6045], ["O", 0.8464, 0.1035, 0.5526], ["Ga", 0.6292, 0.1071, 0.6812], ["O", 0.3179, 0.6503, 0.8681], ["O", 0.2397, 0.6664, 0.7913], ["O", 0.8713, 0.3684, 0.5604], ["Ga", 0.7313, 0.9194, 0.7481], ["O", 0.1827, 0.4666, 0.9471], ["O", 0.0752, 0.158, 0.5491], ["Y", 0.8064, 0.7436, 0.5456], ["Y", 0.8135, 0.5897, 0.7491], ["O", 0.8286, 0.633, 0.8865], ["Y", 0.3674, 0.6893, 0.7368], ["Ga", 0.2463, 0.5216, 0.8216], ["Y", 0.9191, 0.1724, 0.9088], ["O", 0.4098, 0.5352, 0.5838], ["O", 0.4924, 0.1555, 0.7045], ["O", 0.631, 0.0955, 0.6263], ["Ga", 0.7492, 0.4714, 0.577], ["O", 0.6474, 0.9445, 0.699], ["O", 0.6736, 0.6022, 0.5558], ["Y", 0.0908, 0.4955, 0.7313], ["O", 0.1065, 0.1475, 0.4566], ["Ga", 0.747, 0.3308, 0.8565], ["Y", 0.4429, 0.8152, 0.8829], ["Y", 0.5714, 0.4211, 0.778], ["Y", 0.153, 0.031, 0.8574], ["Y", 0.4524, 0.0787, 0.7652], ["O", 0.8054, 0.4794, 0.9517], ["O", 0.6551, 0.0429, 0.7774], ["O", 0.1412, 0.1502, 0.9828], ["O", 0.7693, 0.8189, 0.4813], ["Y", 0.7327, 0.0112, 0.509], ["O", 0.1887, 0.4176, 0.781], ["O", 0.4467, 0.7854, 0.5677], ["O", 0.321, 0.021, 0.9543], ["O", 0.135, 0.5987, 0.4477], ["O", 0.4723, 0.7986, 0.9524], ["O", 0.9481, 0.6347, 0.5082], ["Y", 0.9935, 0.8573, 0.7728], ["O", 0.4075, 0.2771, 0.5689], ["O", 0.6739, 0.5705, 0.7959], ["Ga", 0.4815, 0.3926, 0.5964], ["O", 0.0108, 0.2173, 0.771], ["O", 0.1736, 0.1382, 0.6292], ["Y", 0.5802, 0.5443, 0.6776], ["O", 0.0051, 0.6962, 0.6529], ["O", 0.7349, 0.1767, 0.8795], ["O", 0.4984, 0.7139, 0.6861], ["O", 0.7587, 0.265, 0.4848], ["O", 0.1217, 0.8907, 0.7124], ["O", 0.9111, 0.1853, 0.6298], ["O", 0.483, 0.4609, 0.4886], ["O", 0.7127, 0.4184, 0.6343], ["O", 0.6004, 0.1169, 0.5425], ["Y", 0.9298, 0.8246, 0.8971], ["O", 0.1206, 0.4925, 0.8602], ["Y", 0.8224, 0.1753, 0.7612], ["Y", 0.4346, 0.5079, 0.8896], ["O", 0.1545, 0.8935, 0.6154], ["O", 0.8979, 0.3627, 0.8734], ["Y", 0.6999, 0.7203, 0.8356], ["O", 0.2517, 0.1364, 0.7238], ["O", 0.0151, 0.6869, 0.9471], ["O", 0.7243, 0.3029, 0.8018], ["O", 0.3963, 0.4445, 0.8259], ["O", 0.6912, 0.4377, 0.7224], ["O", 0.5558, 0.8453, 0.8313], ["Y", 0.023, 0.5029, 0.5555], ["Ga", 0.3729, 0.272, 0.8255], ["O", 0.1409, 0.4071, 0.5972], ["O", 0.7908, 0.8828, 0.8581], ["O", 0.3678, 0.3038, 0.8899], ["Y", 0.4971, 0.6312, 0.5341], ["O", 0.4193, 0.945, 0.6461], ["O", 0.6111, 0.1174, 0.4543], ["Y", 0.2574, 0.1696, 0.5623], ["Y", 0.2748, 0.8296, 0.5575], ["Y", 0.5215, 0.9871, 0.9642], ["O", 0.5261, 0.0029, 0.8999], ["O", 0.2246, 0.6402, 0.6927], ["O", 0.8819, 0.8608, 0.9752]]}, "definitions": "The barrier for holes is the channel's valence edge less the insulator's, and that for electrons is the insulator's conduction edge less the channel's. By our own rule, the glass's valence edge passes over one filled level for every 20 anions, which in oxides usually puts it 0.2 to 0.7 eV under the highest, and with nitrogen can put it further. Its conduction edge passes over up to as many empty levels that are spread over fewer than ten atoms.", "run_times": ["r²SCAN and HSE06 on the channel's crystal in our DFT code (8 atoms): 44 s on 16 vCPUs (Intel Xeon).", "melt, quench and vibrations of the glass with PET-MAD, 6 runs (100 atoms): 1,458 to 2,044 s each on 4 vCPUs (AMD EPYC).", "r²SCAN relaxation of the glass in our DFT code, 6 runs (100 atoms): 153 to 437 s each on 16 vCPUs (AMD EPYC, Intel Xeon).", "levels of the glass in our DFT code, once with HSE06 and twice with dielectric-dependent PBE0, 6 runs (100 atoms): 248 to 917 s each on 16 vCPUs (AMD EPYC, Intel Xeon).", "melt and quench of the insulator on the channel with PET-MAD, 10 runs (229 atoms): 571 to 1,191 s each on 16 vCPUs (AMD EPYC, Intel Xeon).", "r²SCAN relaxation of the stack in our DFT code, 10 runs (229 atoms): 255 to 550 s each on 16 vCPUs (AMD EPYC, Intel Xeon)."]}